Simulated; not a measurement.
{"material": "amorphous B₀.₉Pr₀.₁O₁.₅ on GaN", "family": "amorphous insulators on GaN and silicon carbide", "design": {"channel": "GaN", "host": "B", "guest": "Pr", "share": 0.1, "nitrogen": 0}, "what": "one periodic stack of amorphous B₀.₉Pr₀.₁O₁.₅ and GaN(0001), with two interfaces", "formula": "Ga120Pr5B47H18N120O87", "method": "Quenched from the melt with the learned potential PET-MAD, and partly relaxed in r²SCAN (our DFT code) with the channel's inner planes held. The barriers use this stack's line-up, HSE06 edges for the channel, and dielectric-dependent PBE0 edges for the vibrating glass. The channel is two mirrored halves, whose backs are capped with hydrogen and face each other across a gap.", "check_against_measurements": {"summary": "Barriers for holes were compared with 18 photoemission values from three groups, mostly of simple oxides on GaN. A change of insulator within one group's values was 0.63 eV off, against 1.03 eV for predicting no change, but among the metal oxides alone it was hardly better than predicting no change. Barriers for electrons failed the same check (1.6 eV off, no better than no change), and oxynitrides, the interface's own dipole and the other properties are unchecked.", "properties": {"barrier for holes": {"bar": "missed, with an error in a change of 0.63 eV, where 0.5 was allowed and predicting no change gives 1.03", "least_change_taken_as_resolved": "0.65 eV"}}, "failed": {"barrier for electrons": "an error in a change of 1.63 eV, against a bar of 0.50 and 1.60 for predicting no change"}}, "known_limit": "Against 12 measured cases on GaN and SiC, ten of this method's conduction edges were within about 0.8 eV, as often high as low. MgO's was about 3 eV too low, and that of an oxide of Al and Ti 1.5 eV too high. So a change in the barrier for electrons between insulators was no better than predicting none. Where our DFT code holds a lanthanide's 4f shell in the core, it uses pslibrary's PAW files with an added f projector. That projector was set by agreement with VASP, so a repeat in VASP isn't wholly independent.", "caveats": ["The learned potential treated Pr as La. DFT has Pr with its 4f shell in the core, so the edges leave out any 4f levels.", "By our own rule, a cell is partly crystallised if its cations' strongest Bragg peak is over half a perfect crystal's. Glassy ones have 0.15 to 0.4 of it, and some lie between.", "The hybrid's gaps of these glasses can miss those of real films by about 2 eV either way. Silica's is 9.9 eV against a measured 8.9 (Afanas'ev and Stesmans, 2000), and MgO's barriers on GaN are 2.3 eV for holes and 0.1 for electrons, against a measured 1.2 and 2.8 (Supardan and colleagues, 2019)."], "quench_ps": 13.8, "partly_crystallised": false, "strongest_bragg_peak_of_the_cations": 0.133, "barriers_ev": {"electrons": 5.061, "holes": 0.874}, "r2scan_gap_at_one_k_point_ev": 0.595, "largest_force_left_ev_angstrom": 0.055, "structure_from_learned_potential": {"lattice_angstrom": [[9.567, 5.524, 0.0], [-9.567, 5.524, 0.0], [0.0, 0.0, 48.007]], "sites_fractional": [["Ga", 0.0048, 0.5054, 0.5868], ["Ga", 0.1618, 0.8271, 0.5815], ["Ga", 0.0008, 0.9987, 0.5839], ["Ga", 0.168, 0.3341, 0.5849], ["Ga", 0.335, 0.6668, 0.5832], ["Ga", 0.3299, 0.1662, 0.5833], ["Ga", 0.4966, 0.4958, 0.5836], ["Ga", 0.6599, 0.8247, 0.5839], ["Ga", 0.492, 0.9965, 0.5824], ["Ga", 0.6639, 0.3279, 0.585], ["Ga", 0.8283, 0.669, 0.5853], ["Ga", 0.8396, 0.1714, 0.5832], ["N", 0.1683, 0.6645, 0.57], ["N", 0.3268, 0.9985, 0.5704], ["N", 0.1637, 0.1657, 0.57], ["N", 0.3335, 0.5004, 0.5702], ["N", 0.5017, 0.8361, 0.5705], ["N", 0.502, 0.3295, 0.5708], ["N", 0.6615, 0.6618, 0.5703], ["N", 0.8293, 0.9951, 0.5727], ["N", 0.6661, 0.1647, 0.5718], ["N", 0.8307, 0.4985, 0.5743], ["N", 0.9953, 0.8296, 0.5706], ["N", 0.0049, 0.3406, 0.5714], ["Ga", 0.1668, 0.6655, 0.5299], ["Ga", 0.3322, 0.0002, 0.5297], ["Ga", 0.1664, 0.167, 0.53], ["Ga", 0.3331, 0.4997, 0.5301], ["Ga", 0.5003, 0.8333, 0.5299], ["Ga", 0.5005, 0.333, 0.5301], ["Ga", 0.6659, 0.6657, 0.53], ["Ga", 0.8328, 0.999, 0.5307], ["Ga", 0.6669, 0.1669, 0.5303], ["Ga", 0.8335, 0.5, 0.5314], ["Ga", 0.9989, 0.8329, 0.5301], ["Ga", 0.0021, 0.3356, 0.5306], ["N", 0.0, 0.5, 0.517], ["N", 0.1667, 0.8333, 0.517], ["N", 0.0, 0.0, 0.517], ["N", 0.1667, 0.3333, 0.517], ["N", 0.3333, 0.6667, 0.517], ["N", 0.3333, 0.1667, 0.517], ["N", 0.5, 0.5, 0.517], ["N", 0.6667, 0.8333, 0.517], ["N", 0.5, 0.0, 0.517], ["N", 0.6667, 0.3333, 0.517], ["N", 0.8333, 0.6667, 0.517], ["N", 0.8333, 0.1667, 0.517], ["Ga", 0.0, 0.5, 0.4763], ["Ga", 0.1667, 0.8333, 0.4763], ["Ga", 0.0, 0.0, 0.4763], ["Ga", 0.1667, 0.3333, 0.4763], ["Ga", 0.3333, 0.6667, 0.4763], ["Ga", 0.3333, 0.1667, 0.4763], ["Ga", 0.5, 0.5, 0.4763], ["Ga", 0.6667, 0.8333, 0.4763], ["Ga", 0.5, 0.0, 0.4763], ["Ga", 0.6667, 0.3333, 0.4763], ["Ga", 0.8333, 0.6667, 0.4763], ["Ga", 0.8333, 0.1667, 0.4763], ["N", 0.1667, 0.6667, 0.4629], ["N", 0.3333, 1.0, 0.4629], ["N", 0.1667, 0.1667, 0.4629], ["N", 0.3333, 0.5, 0.4629], ["N", 0.5, 0.8333, 0.4629], ["N", 0.5, 0.3333, 0.4629], ["N", 0.6667, 0.6667, 0.4629], ["N", 0.8333, 1.0, 0.4629], ["N", 0.6667, 0.1667, 0.4629], ["N", 0.8333, 0.5, 0.4629], ["N", 0.0, 0.8333, 0.4629], ["N", 1.0, 0.3333, 0.4629], ["Ga", 0.1667, 0.6667, 0.4222], ["Ga", 0.3333, 1.0, 0.4222], ["Ga", 0.1667, 0.1667, 0.4222], ["Ga", 0.3333, 0.5, 0.4222], ["Ga", 0.5, 0.8333, 0.4222], ["Ga", 0.5, 0.3333, 0.4222], ["Ga", 0.6667, 0.6667, 0.4222], ["Ga", 0.8333, 1.0, 0.4222], ["Ga", 0.6667, 0.1667, 0.4222], ["Ga", 0.8333, 0.5, 0.4222], ["Ga", 0.0, 0.8333, 0.4222], ["Ga", 1.0, 0.3333, 0.4222], ["N", 0.0, 0.5, 0.4088], ["N", 0.1667, 0.8333, 0.4088], ["N", 0.0, 0.0, 0.4088], ["N", 0.1667, 0.3333, 0.4088], ["N", 0.3333, 0.6667, 0.4088], ["N", 0.3333, 0.1667, 0.4088], ["N", 0.5, 0.5, 0.4088], ["N", 0.6667, 0.8333, 0.4088], ["N", 0.5, 0.0, 0.4088], ["N", 0.6667, 0.3333, 0.4088], ["N", 0.8333, 0.6667, 0.4088], ["N", 0.8333, 0.1667, 0.4088], ["Ga", 0.0, 0.5, 0.3681], ["Ga", 0.1667, 0.8333, 0.3681], ["Ga", 0.0, 0.0, 0.3681], ["Ga", 0.1667, 0.3333, 0.3681], ["Ga", 0.3333, 0.6667, 0.3681], ["Ga", 0.3333, 0.1667, 0.3681], ["Ga", 0.5, 0.5, 0.3681], ["Ga", 0.6667, 0.8333, 0.3681], ["Ga", 0.5, 0.0, 0.3681], ["Ga", 0.6667, 0.3333, 0.3681], ["Ga", 0.8333, 0.6667, 0.3681], ["Ga", 0.8333, 0.1667, 0.3681], ["N", 0.1667, 0.6667, 0.3547], ["N", 0.3333, 1.0, 0.3547], ["N", 0.1667, 0.1667, 0.3547], ["N", 0.3333, 0.5, 0.3547], ["N", 0.5, 0.8333, 0.3547], ["N", 0.5, 0.3333, 0.3547], ["N", 0.6667, 0.6667, 0.3547], ["N", 0.8333, 1.0, 0.3547], ["N", 0.6667, 0.1667, 0.3547], ["N", 0.8333, 0.5, 0.3547], ["N", 0.0, 0.8333, 0.3547], ["N", 1.0, 0.3333, 0.3547], ["H", 0.3333, 1.0, 0.3335], ["H", 0.1667, 0.1667, 0.3335], ["H", 0.3333, 0.5, 0.3335], ["H", 0.5, 0.8333, 0.3335], ["H", 0.6667, 0.6667, 0.3335], ["H", 0.6667, 0.1667, 0.3335], ["H", 0.8333, 0.5, 0.3335], ["H", 0.0, 0.8333, 0.3335], ["H", 1.0, 0.3333, 0.3335], ["Ga", 0.0031, 0.4952, 0.9998], ["Ga", 0.1712, 0.8303, 0.9991], ["Ga", 0.0046, 0.0007, 0.0058], ["Ga", 0.1641, 0.3343, 0.0005], ["Ga", 0.3315, 0.6653, 0.9999], ["Ga", 0.3353, 0.1659, 0.0013], ["Ga", 0.4975, 0.4977, 0.9992], ["Ga", 0.6659, 0.8285, 0.0064], ["Ga", 0.5016, 0.0034, 0.0023], ["Ga", 0.6717, 0.3379, 0.9988], ["Ga", 0.8339, 0.6579, 0.998], ["Ga", 0.8302, 0.1662, 0.9971], ["N", 0.1665, 0.6645, 0.0141], ["N", 0.3322, 0.9982, 0.0143], ["N", 0.1671, 0.1688, 0.0143], ["N", 0.3334, 0.501, 0.0134], ["N", 0.5019, 0.8337, 0.0138], ["N", 0.5017, 0.3341, 0.0129], ["N", 0.6694, 0.6635, 0.0131], ["N", 0.8341, 0.999, 0.0122], ["N", 0.67, 0.1703, 0.0132], ["N", 0.8392, 0.4994, 0.0139], ["N", 0.0013, 0.8306, 0.0113], ["N", 0.9939, 0.3242, 0.0139], ["Ga", 0.1661, 0.6657, 0.054], ["Ga", 0.3326, 0.9994, 0.0544], ["Ga", 0.1683, 0.169, 0.055], ["Ga", 0.3335, 0.5005, 0.0539], ["Ga", 0.4983, 0.833, 0.0549], ["Ga", 0.5011, 0.3337, 0.0537], ["Ga", 0.6671, 0.6641, 0.0544], ["Ga", 0.8337, 0.0022, 0.0549], ["Ga", 0.6684, 0.1687, 0.0537], ["Ga", 0.8345, 0.4993, 0.0538], ["Ga", 0.0002, 0.8307, 0.0539], ["Ga", 0.9988, 0.3324, 0.0539], ["N", 0.0, 0.5, 0.0674], ["N", 0.1667, 0.8333, 0.0674], ["N", 0.0, 0.0, 0.0674], ["N", 0.1667, 0.3333, 0.0674], ["N", 0.3333, 0.6667, 0.0674], ["N", 0.3333, 0.1667, 0.0674], ["N", 0.5, 0.5, 0.0674], ["N", 0.6667, 0.8333, 0.0674], ["N", 0.5, 0.0, 0.0674], ["N", 0.6667, 0.3333, 0.0674], ["N", 0.8333, 0.6667, 0.0674], ["N", 0.8333, 0.1667, 0.0674], ["Ga", 0.0, 0.5, 0.1082], ["Ga", 0.1667, 0.8333, 0.1082], ["Ga", 0.0, 0.0, 0.1082], ["Ga", 0.1667, 0.3333, 0.1082], ["Ga", 0.3333, 0.6667, 0.1082], ["Ga", 0.3333, 0.1667, 0.1082], ["Ga", 0.5, 0.5, 0.1082], ["Ga", 0.6667, 0.8333, 0.1082], ["Ga", 0.5, 0.0, 0.1082], ["Ga", 0.6667, 0.3333, 0.1082], ["Ga", 0.8333, 0.6667, 0.1082], ["Ga", 0.8333, 0.1667, 0.1082], ["N", 0.1667, 0.6667, 0.1215], ["N", 0.3333, 1.0, 0.1215], ["N", 0.1667, 0.1667, 0.1215], ["N", 0.3333, 0.5, 0.1215], ["N", 0.5, 0.8333, 0.1215], ["N", 0.5, 0.3333, 0.1215], ["N", 0.6667, 0.6667, 0.1215], ["N", 0.8333, 1.0, 0.1215], ["N", 0.6667, 0.1667, 0.1215], ["N", 0.8333, 0.5, 0.1215], ["N", 0.0, 0.8333, 0.1215], ["N", 1.0, 0.3333, 0.1215], ["Ga", 0.1667, 0.6667, 0.1623], ["Ga", 0.3333, 1.0, 0.1623], ["Ga", 0.1667, 0.1667, 0.1623], ["Ga", 0.3333, 0.5, 0.1623], ["Ga", 0.5, 0.8333, 0.1623], ["Ga", 0.5, 0.3333, 0.1623], ["Ga", 0.6667, 0.6667, 0.1623], ["Ga", 0.8333, 1.0, 0.1623], ["Ga", 0.6667, 0.1667, 0.1623], ["Ga", 0.8333, 0.5, 0.1623], ["Ga", 0.0, 0.8333, 0.1623], ["Ga", 1.0, 0.3333, 0.1623], ["N", 0.0, 0.5, 0.1756], ["N", 0.1667, 0.8333, 0.1756], ["N", 0.0, 0.0, 0.1756], ["N", 0.1667, 0.3333, 0.1756], ["N", 0.3333, 0.6667, 0.1756], ["N", 0.3333, 0.1667, 0.1756], ["N", 0.5, 0.5, 0.1756], ["N", 0.6667, 0.8333, 0.1756], ["N", 0.5, 0.0, 0.1756], ["N", 0.6667, 0.3333, 0.1756], ["N", 0.8333, 0.6667, 0.1756], ["N", 0.8333, 0.1667, 0.1756], ["Ga", 0.0, 0.5, 0.2164], ["Ga", 0.1667, 0.8333, 0.2164], ["Ga", 0.0, 0.0, 0.2164], ["Ga", 0.1667, 0.3333, 0.2164], ["Ga", 0.3333, 0.6667, 0.2164], ["Ga", 0.3333, 0.1667, 0.2164], ["Ga", 0.5, 0.5, 0.2164], ["Ga", 0.6667, 0.8333, 0.2164], ["Ga", 0.5, 0.0, 0.2164], ["Ga", 0.6667, 0.3333, 0.2164], ["Ga", 0.8333, 0.6667, 0.2164], ["Ga", 0.8333, 0.1667, 0.2164], ["N", 0.1667, 0.6667, 0.2297], ["N", 0.3333, 1.0, 0.2297], ["N", 0.1667, 0.1667, 0.2297], ["N", 0.3333, 0.5, 0.2297], ["N", 0.5, 0.8333, 0.2297], ["N", 0.5, 0.3333, 0.2297], ["N", 0.6667, 0.6667, 0.2297], ["N", 0.8333, 1.0, 0.2297], ["N", 0.6667, 0.1667, 0.2297], ["N", 0.8333, 0.5, 0.2297], ["N", 0.0, 0.8333, 0.2297], ["N", 1.0, 0.3333, 0.2297], ["H", 0.3333, 1.0, 0.251], ["H", 0.1667, 0.1667, 0.251], ["H", 0.3333, 0.5, 0.251], ["H", 0.5, 0.8333, 0.251], ["H", 0.6667, 0.6667, 0.251], ["H", 0.6667, 0.1667, 0.251], ["H", 0.8333, 0.5, 0.251], ["H", 0.0, 0.8333, 0.251], ["H", 1.0, 0.3333, 0.251], ["O", 0.7537, 0.9041, 0.8916], ["B", 0.065, 0.0553, 0.7944], ["O", 0.9898, 0.0846, 0.7732], ["B", 0.5922, 0.1092, 0.6324], ["O", 0.3682, 0.6942, 0.6206], ["B", 0.413, 0.6536, 0.7905], ["O", 0.3923, 0.9641, 0.6856], ["B", 0.097, 0.6834, 0.6348], ["O", 0.6917, 0.3721, 0.9617], ["O", 0.3866, 0.8839, 0.928], ["O", 0.7328, 0.4283, 0.7162], ["B", 0.1978, 0.4655, 0.7663], ["B", 0.7743, 0.1054, 0.9328], ["O", 0.8785, 0.2085, 0.6201], ["B", 0.8707, 0.8833, 0.7217], ["B", 0.3411, 0.0186, 0.826], ["B", 0.105, 0.2156, 0.7719], ["O", 0.1925, 0.3131, 0.8913], ["O", 0.3486, 0.7137, 0.9629], ["B", 0.479, 0.0957, 0.6959], ["O", 0.2911, 0.9727, 0.8957], ["O", 0.1589, 0.3473, 0.963], ["B", 0.6337, 0.2982, 0.658], ["O", 0.9376, 0.809, 0.7257], ["B", 0.0129, 0.5247, 0.767], ["B", 0.6064, 0.7342, 0.7315], ["O", 0.4676, 0.4519, 0.6212], ["B", 0.339, 0.3319, 0.6232], ["B", 0.4941, 0.4814, 0.7218], ["O", 0.8687, 0.1311, 0.9112], ["O", 0.8274, 0.6815, 0.8017], ["O", 0.3224, 0.5205, 0.7801], ["B", 0.811, 0.4201, 0.8492], ["O", 0.4977, 0.7564, 0.7288], ["O", 0.6398, 0.2568, 0.6296], ["Pr", 0.46, 0.2256, 0.766], ["O", 0.5156, 0.5644, 0.9145], ["O", 0.0282, 0.5549, 0.6241], ["O", 0.0574, 0.3572, 0.8125], ["O", 0.0327, 0.4766, 0.9632], ["B", 0.1048, 0.4216, 0.9507], ["O", 0.5879, 0.6028, 0.7357], ["B", 0.0505, 0.0299, 0.6906], ["O", 0.7837, 0.3888, 0.8769], ["O", 0.4064, 0.4858, 0.838], ["O", 0.4236, 0.3575, 0.734], ["O", 0.8623, 0.0263, 0.6483], ["B", 0.7717, 0.4978, 0.9485], ["B", 0.9269, 0.9975, 0.8453], ["B", 0.0583, 0.6708, 0.6885], ["O", 0.096, 0.947, 0.7902], ["O", 0.0365, 0.0072, 0.6214], ["B", 0.7311, 0.4448, 0.8956], ["O", 0.1429, 0.5476, 0.759], ["B", 0.7797, 0.4392, 0.744], ["O", 0.7405, 0.847, 0.7296], ["Pr", 0.0365, 0.736, 0.8196], ["O", 0.511, 0.0264, 0.9652], ["B", 0.1692, 0.4235, 0.8983], ["O", 0.9712, 0.5009, 0.7951], ["O", 0.1262, 0.3286, 0.7575], ["O", 0.123, 0.7221, 0.663], ["B", 0.5089, 0.5494, 0.8194], ["O", 0.6715, 0.0642, 0.6456], ["O", 0.2022, 0.8219, 0.9617], ["O", 0.8646, 0.3513, 0.8347], ["O", 0.2613, 0.7345, 0.8921], ["B", 0.4033, 0.8909, 0.7927], ["O", 0.174, 0.9511, 0.7426], ["O", 0.3557, 0.9032, 0.8186], ["O", 0.6141, 0.4512, 0.8884], ["O", 0.6588, 0.6716, 0.8745], ["B", 0.1735, 0.626, 0.8738], ["O", 0.1167, 0.7572, 0.7111], ["O", 0.5039, 0.5385, 0.9628], ["O", 0.5018, 0.1185, 0.7228], ["B", 0.6983, 0.6984, 0.6363], ["O", 0.3384, 0.2031, 0.622], ["B", 0.301, 0.7953, 0.9533], ["O", 0.523, 0.6679, 0.8055], ["Pr", 0.2634, 0.9994, 0.6522], ["O", 0.1765, 0.1406, 0.9248], ["B", 0.5931, 0.5614, 0.8929], ["O", 0.1267, 0.9654, 0.6954], ["B", 0.7393, 0.5696, 0.8157], ["B", 0.9654, 0.4004, 0.8142], ["B", 0.4703, 0.4765, 0.9377], ["B", 0.8506, 0.0444, 0.8896], ["O", 0.9461, 0.5433, 0.6899], ["B", 0.2486, 0.0217, 0.8736], ["B", 0.1324, 0.8879, 0.7684], ["O", 0.2353, 0.968, 0.8477], ["O", 0.156, 0.8077, 0.6196], ["B", 0.9958, 0.0514, 0.6437], ["O", 0.2198, 0.1297, 0.8767], ["O", 0.4694, 0.0172, 0.6206], ["O", 0.7376, 0.4197, 0.6667], ["O", 0.4506, 0.6476, 0.6621], ["O", 0.6898, 0.3737, 0.7643], ["O", 0.0163, 0.0503, 0.8237], ["O", 0.138, 0.7732, 0.7745], ["B", 0.0838, 0.8672, 0.7194], ["O", 0.923, 0.5132, 0.747], ["O", 0.9349, 0.0918, 0.8659], ["B", 0.532, 0.5985, 0.6738], ["O", 0.0913, 0.1032, 0.6656], ["Pr", 0.1976, 0.3065, 0.8375], ["O", 0.7967, 0.4946, 0.9203], ["O", 0.817, 0.1315, 0.9595], ["O", 0.8398, 0.8575, 0.85], ["O", 0.3981, 0.1442, 0.8159], ["O", 0.6106, 0.7486, 0.6234], ["B", 0.4694, 0.6948, 0.6355], ["B", 0.1969, 0.196, 0.8992], ["O", 0.2164, 0.3322, 0.6214], ["O", 0.8038, 0.7026, 0.622], ["B", 0.3076, 0.8616, 0.9023], ["O", 0.185, 0.5042, 0.8754], ["O", 0.3922, 0.7637, 0.7851], ["O", 0.1289, 0.45, 0.9225], ["O", 0.6356, 0.0448, 0.9236], ["O", 0.0908, 0.6363, 0.8559], ["Pr", 0.3611, 0.8492, 0.7326], ["O", 0.8294, 0.6267, 0.961], ["O", 0.6659, 0.6498, 0.6629], ["O", 0.4433, 0.989, 0.773], ["O", 0.9402, 0.0075, 0.7058], ["B", 0.8082, 0.1047, 0.6385], ["B", 0.8049, 0.4663, 0.6923], ["B", 0.7474, 0.8087, 0.8724], ["O", 0.1981, 0.2057, 0.7907], ["B", 0.2886, 0.2097, 0.9429], ["O", 0.3959, 0.3351, 0.9334], ["O", 0.5962, 0.4972, 0.814], ["O", 0.5239, 0.1968, 0.6729], ["B", 0.5197, 0.9946, 0.9393], ["O", 0.7993, 0.5269, 0.8373], ["O", 0.2877, 0.1387, 0.9653], ["O", 0.4787, 0.4984, 0.6932]]}, "structure_after_r2scan": {"lattice_angstrom": [[9.567, 5.524, 0.0], [-9.567, 5.524, 0.0], [0.0, 0.0, 48.007]], "sites_fractional": [["Ga", 0.0043, 0.5082, 0.5875], ["Ga", 0.1622, 0.8295, 0.5818], ["Ga", 0.9998, 0.9998, 0.5843], ["Ga", 0.1671, 0.3347, 0.5849], ["Ga", 0.3342, 0.6674, 0.5836], ["Ga", 0.3294, 0.1665, 0.5837], ["Ga", 0.4959, 0.4961, 0.5838], ["Ga", 0.6588, 0.825, 0.5844], ["Ga", 0.4921, 0.9981, 0.5832], ["Ga", 0.6629, 0.3287, 0.5864], ["Ga", 0.8276, 0.6701, 0.5857], ["Ga", 0.8383, 0.1725, 0.5834], ["N", 0.1682, 0.6662, 0.5702], ["N", 0.3275, 0.9999, 0.5704], ["N", 0.1634, 0.1663, 0.57], ["N", 0.333, 0.5013, 0.5702], ["N", 0.5011, 0.8372, 0.5707], ["N", 0.5015, 0.3301, 0.571], ["N", 0.6606, 0.6625, 0.5703], ["N", 0.8283, 0.9961, 0.5726], ["N", 0.6654, 0.1664, 0.5718], ["N", 0.8299, 0.4995, 0.5744], ["N", 0.9948, 0.8308, 0.5708], ["N", 0.0043, 0.3424, 0.5716], ["Ga", 0.1668, 0.6656, 0.5302], ["Ga", 0.3324, 0.0005, 0.53], ["Ga", 0.1663, 0.167, 0.5302], ["Ga", 0.3331, 0.5, 0.5303], ["Ga", 0.5003, 0.8337, 0.5302], ["Ga", 0.5008, 0.333, 0.5305], ["Ga", 0.6658, 0.6658, 0.5302], ["Ga", 0.8326, 0.999, 0.531], ["Ga", 0.6665, 0.1672, 0.5307], ["Ga", 0.833, 0.4998, 0.5319], ["Ga", 0.9988, 0.833, 0.5304], ["Ga", 0.0023, 0.3362, 0.5309], ["N", 0.0, 0.5, 0.517], ["N", 0.1667, 0.8333, 0.517], ["N", 0.0, 0.0, 0.517], ["N", 0.1667, 0.3333, 0.517], ["N", 0.3333, 0.6667, 0.517], ["N", 0.3333, 0.1667, 0.517], ["N", 0.5, 0.5, 0.517], ["N", 0.6667, 0.8333, 0.517], ["N", 0.5, 0.0, 0.517], ["N", 0.6667, 0.3333, 0.517], ["N", 0.8333, 0.6667, 0.517], ["N", 0.8333, 0.1667, 0.517], ["Ga", 0.0, 0.5, 0.4763], ["Ga", 0.1667, 0.8333, 0.4763], ["Ga", 0.0, 0.0, 0.4763], ["Ga", 0.1667, 0.3333, 0.4763], ["Ga", 0.3333, 0.6667, 0.4763], ["Ga", 0.3333, 0.1667, 0.4763], ["Ga", 0.5, 0.5, 0.4763], ["Ga", 0.6667, 0.8333, 0.4763], ["Ga", 0.5, 0.0, 0.4763], ["Ga", 0.6667, 0.3333, 0.4763], ["Ga", 0.8333, 0.6667, 0.4763], ["Ga", 0.8333, 0.1667, 0.4763], ["N", 0.1667, 0.6667, 0.4629], ["N", 0.3333, 1.0, 0.4629], ["N", 0.1667, 0.1667, 0.4629], ["N", 0.3333, 0.5, 0.4629], ["N", 0.5, 0.8333, 0.4629], ["N", 0.5, 0.3333, 0.4629], ["N", 0.6667, 0.6667, 0.4629], ["N", 0.8333, 1.0, 0.4629], ["N", 0.6667, 0.1667, 0.4629], ["N", 0.8333, 0.5, 0.4629], ["N", 0.0, 0.8333, 0.4629], ["N", 1.0, 0.3333, 0.4629], ["Ga", 0.1667, 0.6667, 0.4222], ["Ga", 0.3333, 1.0, 0.4222], ["Ga", 0.1667, 0.1667, 0.4222], ["Ga", 0.3333, 0.5, 0.4222], ["Ga", 0.5, 0.8333, 0.4222], ["Ga", 0.5, 0.3333, 0.4222], ["Ga", 0.6667, 0.6667, 0.4222], ["Ga", 0.8333, 1.0, 0.4222], ["Ga", 0.6667, 0.1667, 0.4222], ["Ga", 0.8333, 0.5, 0.4222], ["Ga", 0.0, 0.8333, 0.4222], ["Ga", 1.0, 0.3333, 0.4222], ["N", 0.0, 0.5, 0.4088], ["N", 0.1667, 0.8333, 0.4088], ["N", 0.0, 0.0, 0.4088], ["N", 0.1667, 0.3333, 0.4088], ["N", 0.3333, 0.6667, 0.4088], ["N", 0.3333, 0.1667, 0.4088], ["N", 0.5, 0.5, 0.4088], ["N", 0.6667, 0.8333, 0.4088], ["N", 0.5, 0.0, 0.4088], ["N", 0.6667, 0.3333, 0.4088], ["N", 0.8333, 0.6667, 0.4088], ["N", 0.8333, 0.1667, 0.4088], ["Ga", 0.0, 0.5, 0.3681], ["Ga", 0.1667, 0.8333, 0.3681], ["Ga", 0.0, 0.0, 0.3681], ["Ga", 0.1667, 0.3333, 0.3681], ["Ga", 0.3333, 0.6667, 0.3681], ["Ga", 0.3333, 0.1667, 0.3681], ["Ga", 0.5, 0.5, 0.3681], ["Ga", 0.6667, 0.8333, 0.3681], ["Ga", 0.5, 0.0, 0.3681], ["Ga", 0.6667, 0.3333, 0.3681], ["Ga", 0.8333, 0.6667, 0.3681], ["Ga", 0.8333, 0.1667, 0.3681], ["N", 0.1667, 0.6667, 0.3547], ["N", 0.3333, 1.0, 0.3547], ["N", 0.1667, 0.1667, 0.3547], ["N", 0.3333, 0.5, 0.3547], ["N", 0.5, 0.8333, 0.3547], ["N", 0.5, 0.3333, 0.3547], ["N", 0.6667, 0.6667, 0.3547], ["N", 0.8333, 1.0, 0.3547], ["N", 0.6667, 0.1667, 0.3547], ["N", 0.8333, 0.5, 0.3547], ["N", 0.0, 0.8333, 0.3547], ["N", 1.0, 0.3333, 0.3547], ["H", 0.3333, 1.0, 0.3335], ["H", 0.1667, 0.1667, 0.3335], ["H", 0.3333, 0.5, 0.3335], ["H", 0.5, 0.8333, 0.3335], ["H", 0.6667, 0.6667, 0.3335], ["H", 0.6667, 0.1667, 0.3335], ["H", 0.8333, 0.5, 0.3335], ["H", 0.0, 0.8333, 0.3335], ["H", 1.0, 0.3333, 0.3335], ["Ga", 0.0032, 0.4955, 0.9996], ["Ga", 0.1713, 0.831, 0.9989], ["Ga", 0.0036, 0.001, 0.0055], ["Ga", 0.1645, 0.3357, 0.9998], ["Ga", 0.3322, 0.6669, 0.9992], ["Ga", 0.3374, 0.1687, 0.0007], ["Ga", 0.4988, 0.4996, 0.9988], ["Ga", 0.6654, 0.8284, 0.0056], ["Ga", 0.5027, 0.0048, 0.002], ["Ga", 0.6724, 0.3393, 0.9985], ["Ga", 0.8347, 0.6582, 0.9979], ["Ga", 0.8301, 0.1664, 0.9964], ["N", 0.1672, 0.6653, 0.0139], ["N", 0.3331, 0.0003, 0.0139], ["N", 0.1679, 0.1694, 0.0135], ["N", 0.3342, 0.5025, 0.0131], ["N", 0.5021, 0.8345, 0.0137], ["N", 0.5039, 0.337, 0.013], ["N", 0.6711, 0.6649, 0.0132], ["N", 0.8335, 0.9994, 0.0123], ["N", 0.6711, 0.1717, 0.0131], ["N", 0.8403, 0.5001, 0.0141], ["N", 0.0018, 0.8316, 0.0115], ["N", 0.9942, 0.3242, 0.0137], ["Ga", 0.1661, 0.6657, 0.0538], ["Ga", 0.3328, 0.9999, 0.0541], ["Ga", 0.1686, 0.1693, 0.0545], ["Ga", 0.3336, 0.5008, 0.0535], ["Ga", 0.4983, 0.833, 0.0546], ["Ga", 0.5016, 0.3344, 0.0535], ["Ga", 0.6673, 0.6643, 0.0542], ["Ga", 0.8333, 0.0021, 0.0546], ["Ga", 0.6686, 0.1691, 0.0535], ["Ga", 0.8345, 0.4993, 0.0537], ["Ga", 0.0002, 0.8306, 0.0537], ["Ga", 0.9987, 0.3323, 0.0536], ["N", 0.0, 0.5, 0.0674], ["N", 0.1667, 0.8333, 0.0674], ["N", 0.0, 0.0, 0.0674], ["N", 0.1667, 0.3333, 0.0674], ["N", 0.3333, 0.6667, 0.0674], ["N", 0.3333, 0.1667, 0.0674], ["N", 0.5, 0.5, 0.0674], ["N", 0.6667, 0.8333, 0.0674], ["N", 0.5, 0.0, 0.0674], ["N", 0.6667, 0.3333, 0.0674], ["N", 0.8333, 0.6667, 0.0674], ["N", 0.8333, 0.1667, 0.0674], ["Ga", 0.0, 0.5, 0.1082], ["Ga", 0.1667, 0.8333, 0.1082], ["Ga", 0.0, 0.0, 0.1082], ["Ga", 0.1667, 0.3333, 0.1082], ["Ga", 0.3333, 0.6667, 0.1082], ["Ga", 0.3333, 0.1667, 0.1082], ["Ga", 0.5, 0.5, 0.1082], ["Ga", 0.6667, 0.8333, 0.1082], ["Ga", 0.5, 0.0, 0.1082], ["Ga", 0.6667, 0.3333, 0.1082], ["Ga", 0.8333, 0.6667, 0.1082], ["Ga", 0.8333, 0.1667, 0.1082], ["N", 0.1667, 0.6667, 0.1215], ["N", 0.3333, 1.0, 0.1215], ["N", 0.1667, 0.1667, 0.1215], ["N", 0.3333, 0.5, 0.1215], ["N", 0.5, 0.8333, 0.1215], ["N", 0.5, 0.3333, 0.1215], ["N", 0.6667, 0.6667, 0.1215], ["N", 0.8333, 1.0, 0.1215], ["N", 0.6667, 0.1667, 0.1215], ["N", 0.8333, 0.5, 0.1215], ["N", 0.0, 0.8333, 0.1215], ["N", 1.0, 0.3333, 0.1215], ["Ga", 0.1667, 0.6667, 0.1623], ["Ga", 0.3333, 1.0, 0.1623], ["Ga", 0.1667, 0.1667, 0.1623], ["Ga", 0.3333, 0.5, 0.1623], ["Ga", 0.5, 0.8333, 0.1623], ["Ga", 0.5, 0.3333, 0.1623], ["Ga", 0.6667, 0.6667, 0.1623], ["Ga", 0.8333, 1.0, 0.1623], ["Ga", 0.6667, 0.1667, 0.1623], ["Ga", 0.8333, 0.5, 0.1623], ["Ga", 0.0, 0.8333, 0.1623], ["Ga", 1.0, 0.3333, 0.1623], ["N", 0.0, 0.5, 0.1756], ["N", 0.1667, 0.8333, 0.1756], ["N", 0.0, 0.0, 0.1756], ["N", 0.1667, 0.3333, 0.1756], ["N", 0.3333, 0.6667, 0.1756], ["N", 0.3333, 0.1667, 0.1756], ["N", 0.5, 0.5, 0.1756], ["N", 0.6667, 0.8333, 0.1756], ["N", 0.5, 0.0, 0.1756], ["N", 0.6667, 0.3333, 0.1756], ["N", 0.8333, 0.6667, 0.1756], ["N", 0.8333, 0.1667, 0.1756], ["Ga", 0.0, 0.5, 0.2164], ["Ga", 0.1667, 0.8333, 0.2164], ["Ga", 0.0, 0.0, 0.2164], ["Ga", 0.1667, 0.3333, 0.2164], ["Ga", 0.3333, 0.6667, 0.2164], ["Ga", 0.3333, 0.1667, 0.2164], ["Ga", 0.5, 0.5, 0.2164], ["Ga", 0.6667, 0.8333, 0.2164], ["Ga", 0.5, 0.0, 0.2164], ["Ga", 0.6667, 0.3333, 0.2164], ["Ga", 0.8333, 0.6667, 0.2164], ["Ga", 0.8333, 0.1667, 0.2164], ["N", 0.1667, 0.6667, 0.2297], ["N", 0.3333, 1.0, 0.2297], ["N", 0.1667, 0.1667, 0.2297], ["N", 0.3333, 0.5, 0.2297], ["N", 0.5, 0.8333, 0.2297], ["N", 0.5, 0.3333, 0.2297], ["N", 0.6667, 0.6667, 0.2297], ["N", 0.8333, 1.0, 0.2297], ["N", 0.6667, 0.1667, 0.2297], ["N", 0.8333, 0.5, 0.2297], ["N", 0.0, 0.8333, 0.2297], ["N", 1.0, 0.3333, 0.2297], ["H", 0.3333, 1.0, 0.251], ["H", 0.1667, 0.1667, 0.251], ["H", 0.3333, 0.5, 0.251], ["H", 0.5, 0.8333, 0.251], ["H", 0.6667, 0.6667, 0.251], ["H", 0.6667, 0.1667, 0.251], ["H", 0.8333, 0.5, 0.251], ["H", 0.0, 0.8333, 0.251], ["H", 1.0, 0.3333, 0.251], ["O", 0.7738, 0.9065, 0.8911], ["B", 0.0861, 0.0736, 0.7938], ["O", 0.0161, 0.1026, 0.7714], ["B", 0.5902, 0.1158, 0.6336], ["O", 0.3667, 0.6944, 0.6208], ["B", 0.435, 0.6669, 0.7929], ["O", 0.3874, 0.9604, 0.6875], ["B", 0.0998, 0.6944, 0.6352], ["O", 0.699, 0.3749, 0.9616], ["O", 0.3881, 0.8921, 0.928], ["O", 0.7419, 0.4301, 0.7183], ["B", 0.2254, 0.4833, 0.7665], ["B", 0.7785, 0.1044, 0.9322], ["O", 0.8736, 0.2114, 0.62], ["B", 0.8806, 0.9083, 0.7233], ["B", 0.3573, 0.0293, 0.8251], ["B", 0.1311, 0.2342, 0.7713], ["O", 0.1901, 0.3164, 0.8906], ["O", 0.3476, 0.719, 0.9625], ["B", 0.4778, 0.0921, 0.6968], ["O", 0.2973, 0.9805, 0.8943], ["O", 0.1626, 0.3547, 0.9625], ["B", 0.6256, 0.3, 0.6588], ["O", 0.9474, 0.8345, 0.7278], ["B", 0.0383, 0.5403, 0.766], ["B", 0.6179, 0.7539, 0.7314], ["O", 0.4649, 0.4524, 0.6212], ["B", 0.3362, 0.332, 0.6234], ["B", 0.513, 0.4991, 0.724], ["O", 0.8728, 0.1326, 0.9106], ["O", 0.8369, 0.6924, 0.8008], ["O", 0.3467, 0.5361, 0.7814], ["B", 0.8372, 0.4388, 0.8483], ["O", 0.5045, 0.767, 0.7275], ["O", 0.6384, 0.264, 0.6299], ["Pr", 0.4891, 0.2358, 0.7664], ["O", 0.5558, 0.5909, 0.9151], ["O", 0.0287, 0.5657, 0.6243], ["O", 0.0793, 0.3763, 0.8095], ["O", 0.0311, 0.478, 0.963], ["B", 0.1044, 0.425, 0.95], ["O", 0.609, 0.6264, 0.7356], ["B", 0.0568, 0.0457, 0.6909], ["O", 0.8128, 0.4065, 0.8762], ["O", 0.4206, 0.487, 0.8409], ["O", 0.4514, 0.3785, 0.7373], ["O", 0.8639, 0.0369, 0.6496], ["B", 0.7858, 0.4999, 0.9485], ["B", 0.9452, 0.0102, 0.8446], ["B", 0.0551, 0.6881, 0.6887], ["O", 0.1153, 0.9631, 0.7906], ["O", 0.0295, 0.0084, 0.6216], ["B", 0.756, 0.452, 0.8959], ["O", 0.1713, 0.5672, 0.7589], ["B", 0.8018, 0.4445, 0.7451], ["O", 0.7498, 0.8729, 0.7305], ["Pr", 0.048, 0.7486, 0.8182], ["O", 0.5191, 0.0294, 0.9651], ["B", 0.1683, 0.4275, 0.8976], ["O", 0.9958, 0.5239, 0.7941], ["O", 0.1568, 0.3483, 0.7566], ["O", 0.1272, 0.7349, 0.6633], ["B", 0.5223, 0.5551, 0.8223], ["O", 0.6709, 0.0725, 0.6469], ["O", 0.2043, 0.8303, 0.9616], ["O", 0.8904, 0.3703, 0.8335], ["O", 0.2614, 0.7391, 0.8931], ["B", 0.4215, 0.9017, 0.7933], ["O", 0.1881, 0.9673, 0.7426], ["O", 0.3704, 0.9124, 0.8189], ["O", 0.6351, 0.4552, 0.8908], ["O", 0.6986, 0.6769, 0.8742], ["B", 0.1779, 0.6343, 0.8734], ["O", 0.1153, 0.7691, 0.7116], ["O", 0.516, 0.5541, 0.9631], ["O", 0.5094, 0.1245, 0.7229], ["B", 0.6987, 0.7019, 0.6368], ["O", 0.3355, 0.2029, 0.6221], ["B", 0.3024, 0.8028, 0.9528], ["O", 0.5369, 0.6774, 0.81], ["Pr", 0.264, 0.0026, 0.6538], ["O", 0.1952, 0.1558, 0.9244], ["B", 0.6251, 0.5729, 0.8935], ["O", 0.1316, 0.9798, 0.6958], ["B", 0.7531, 0.581, 0.8154], ["B", 0.9882, 0.4202, 0.8124], ["B", 0.4917, 0.4994, 0.9371], ["B", 0.8603, 0.0485, 0.8887], ["O", 0.9322, 0.5711, 0.6873], ["B", 0.2553, 0.0308, 0.8721], ["B", 0.15, 0.9052, 0.7683], ["O", 0.2455, 0.9818, 0.8461], ["O", 0.1616, 0.8183, 0.6198], ["B", 0.9955, 0.0584, 0.644], ["O", 0.2217, 0.1358, 0.8759], ["O", 0.4698, 0.0233, 0.6209], ["O", 0.7201, 0.4214, 0.6688], ["O", 0.4487, 0.6446, 0.662], ["O", 0.7214, 0.381, 0.7668], ["O", 0.0288, 0.069, 0.8226], ["O", 0.1562, 0.7897, 0.7738], ["B", 0.0905, 0.8849, 0.7204], ["O", 0.9472, 0.5185, 0.7453], ["O", 0.9409, 0.1009, 0.8648], ["B", 0.5345, 0.6033, 0.6749], ["O", 0.0955, 0.1118, 0.6649], ["Pr", 0.2044, 0.3188, 0.8375], ["O", 0.8201, 0.4957, 0.9211], ["O", 0.8215, 0.1295, 0.959], ["O", 0.8743, 0.8692, 0.8503], ["O", 0.4192, 0.1545, 0.815], ["O", 0.6094, 0.7499, 0.6235], ["B", 0.4678, 0.6943, 0.6359], ["B", 0.2029, 0.2039, 0.8984], ["O", 0.2137, 0.3325, 0.6213], ["O", 0.8029, 0.7048, 0.6221], ["B", 0.3101, 0.8689, 0.9017], ["O", 0.1885, 0.5113, 0.8751], ["O", 0.4191, 0.7786, 0.7863], ["O", 0.125, 0.4513, 0.9218], ["O", 0.6391, 0.0431, 0.9231], ["O", 0.1011, 0.6491, 0.855], ["Pr", 0.3589, 0.8489, 0.7344], ["O", 0.8394, 0.6291, 0.9611], ["O", 0.6683, 0.6568, 0.6634], ["O", 0.4547, 0.996, 0.7729], ["O", 0.9504, 0.0304, 0.7064], ["B", 0.8062, 0.111, 0.6394], ["B", 0.7981, 0.4761, 0.6933], ["B", 0.7787, 0.8157, 0.8722], ["O", 0.2174, 0.2221, 0.7917], ["B", 0.3091, 0.2339, 0.9415], ["O", 0.4059, 0.3617, 0.9309], ["O", 0.6099, 0.5049, 0.8154], ["O", 0.517, 0.1871, 0.6717], ["B", 0.5239, 0.9969, 0.939], ["O", 0.8198, 0.5419, 0.8367], ["O", 0.3222, 0.1714, 0.9641], ["O", 0.4862, 0.5085, 0.6952]]}, "definitions": "The barrier for holes is the channel's valence edge less the insulator's, and that for electrons is the insulator's conduction edge less the channel's. By our own rule, the glass's valence edge passes over one filled level for every 20 anions, which in oxides usually puts it 0.2 to 0.7 eV under the highest, and with nitrogen can put it further. Its conduction edge passes over up to as many empty levels that are spread over fewer than ten atoms.", "run_times": ["r²SCAN and HSE06 on the channel's crystal in our DFT code (4 atoms): 11 s on 16 vCPUs (Intel Xeon).", "melt, quench and vibrations of the glass with PET-MAD, 6 runs (125 atoms): 2,729 to 3,702 s each on 4 vCPUs (AMD EPYC).", "r²SCAN relaxation of the glass in our DFT code, 6 runs (125 atoms): 337 to 1,354 s each on 16 vCPUs (Intel Xeon).", "levels of the glass in our DFT code, once with HSE06 and twice with dielectric-dependent PBE0, 6 runs (125 atoms): 328 to 942 s each on 16 vCPUs (Intel Xeon).", "melt and quench of the insulator on the channel with PET-MAD, 10 runs (307 atoms): 874 to 2,074 s each on 16 vCPUs (AMD EPYC, Intel Xeon).", "r²SCAN relaxation of the stack in our DFT code, 10 runs (397 atoms): 694 to 1,571 s each on 16 vCPUs (Intel Xeon)."]}